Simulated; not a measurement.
{"formula": "LaCuMg2Se4", "space_group": "Cmcm", "property": "spin–orbit splittings at the band edges", "method": {"name": "r²SCAN with spin–orbit coupling", "program": "dft", "known_error": "In our tests on 11 semiconductors with no atom heavier than tellurium, r²SCAN's split-off energies were typically 5% under the measured ones (in Carrier and Wei, arXiv:cond-mat/0403409), while its gaps are usually too narrow, and its spin splittings have had only one test against measurement (Sakano et al., arXiv:1205.3005)."}, "notes": ["The bands, and so the gap, were made self-consistent with spin–orbit coupling, with no atom moved.", "The crystal has an inversion, which with time reversal keeps every level twofold, so no band's spins are split.", "Coordinates of k are in the reciprocal axes of the conventional cell.", "The remaining notes are on the crystal's structure and ground state.", "r²SCAN puts Cu's and Ag's filled d levels too high, so such a compound's gap is typically 0.6 to 1.1 eV too narrow, and can close."], "caution": "Some of these results are doubtful; see the notes after them.", "values": {"r²SCAN_gap_without_the_coupling_eV": 1.31, "r²SCAN_gap_with_the_coupling_eV": 1.24, "valence_top_at": "Γ", "conduction_bottom_at": "zone-boundary point k = (0, 1, 0)", "valence_spin_splitting_meV": 0, "valence_spin_splitting_coefficient_α_eV_Å": 0, "conduction_spin_splitting_meV": 0, "conduction_spin_splitting_coefficient_α_eV_Å": 0}, "structure": {"cell": {"a": 4.01, "b": 13.065, "c": 13.51}, "sites": [["La", "4c", 0, 0.1211, 0.25], ["Cu", "4c", 0, 0.8487, 0.25], ["Mg", "8f", 0, 0.3742, 0.0583], ["Se", "4a", 0, 0, 0], ["Se", "4c", 0, 0.4494, 0.25], ["Se", "8f", 0, 0.2722, 0.6137]], "relaxed_in": "r²SCAN", "starting_structure": "a calculated one from the Alexandria database"}, "ground_state": {"method": "r²SCAN", "program": "dft", "energy_above_hull_meV_per_atom": 48, "magnetic_order": "none"}, "notes_on_the_results": {"notes": ["Without the coupling, the valence edge at Γ has three levels within 239 meV. With it, the second pair of levels there lies 103 meV lower than the first, and the third 347 meV lower. The closest fit to one threefold level has a split-off energy of 202 meV. That doesn't count as a value, since without the coupling another level lies only 134 meV beyond them, and may be among those pairs.", "Without the coupling, the conduction edge isn't a threefold level that lies clear of the other bands, so it gets no split-off energy."]}, "run_times": {"this_property": ["r²SCAN+SOC single point with band energies (16 atoms, 24 k-points, with a search for the band edges over many further k-points): 23 s on 16 vCPUs (AMD EPYC)."]}}